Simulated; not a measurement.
{"formula": "Cs3AuHCl", "space_group": "P2_1/m", "property": "orbital make-up of the electronic states", "method": {"name": "r²SCAN+rVV10, with Löwdin's projections of the states", "program": "our DFT code", "known_error": "In our tests on 61 crystals, our DFT code and VASP agreed within 0.05 eV on a centre and 1 point on a share nine times in ten, but another choice of orbitals often changes a share by 10 to 60% of itself, and typically moves a centre by 0.1 eV, or by 0.3 for an early metal's d and 0.7 for a metal's p."}, "notes": ["Our DFT code projects the states on free atoms' orbitals, made orthogonal by Löwdin's method, and our own script averages over energy, so counts and shares are approximate.", "A shell's centre is the mean energy of the middle 80% of its filled states, over all its element's atoms, and its marks are the means around their 10% and 90% points. Its count includes its share of the bonds, so a formally empty shell has one too.", "Energies are from the valence-band top, and states are counted down to −12 eV, or −17 for Cs 5p and Cl 3p. A shell may have gaps between its marks, so its centre is a mean and needn't be a level. Weight in a distant band can pull a mark far out, and the centre too.", "The shares of the highest filled and the lowest empty state are means over any states that are degenerate with them. Those within 0.3 eV can differ, since a flatter band nearby can outweigh that state.", "The empty d shell of Cs isn't projected on, so the other atoms' shares take in part of that weight.", "These states are calculated without spin–orbit coupling, which would split Au 5d and Cs 5p.", "The remaining notes are on the crystal's structure and ground state.", "In our tests on compounds of Rh, Ir, Pd, Pt or Au with oxygen or a halogen, the gap in r²SCAN+rVV10 was typically 30 to 50% narrower than HSE06's, which may itself be too wide."], "caution": "Some of these results are doubtful; see the notes after them.", "values": {"filled_shells": {"Cs 5p": {"electrons_per_atom": 6.0, "centre_eV": -8.24, "lower_mark_eV": -8.6, "upper_mark_eV": -7.9}, "Au 5d": {"electrons_per_atom": 10.0, "centre_eV": -2.09, "lower_mark_eV": -2.2, "upper_mark_eV": -2.0}, "H 1s": {"electrons_per_atom": 1.6, "centre_eV": -0.14, "lower_mark_eV": -0.9, "upper_mark_eV": 0.0}, "Cl 3p": {"electrons_per_atom": 5.8, "centre_eV": -2.72, "lower_mark_eV": -2.8, "upper_mark_eV": -2.6}}, "shares_within_0.3_eV_of_the_valence_band_top_percent": {"H 1s": 77, "Cl 3p": 1, "the rest": 22}, "shares_within_0.3_eV_of_the_conduction_band_bottom_percent": {"H 1s": 1, "Cl 3p": 1, "the rest": 98}, "shares_of_the_highest_filled_state_percent": {"H 1s": 79, "Cl 3p": 1, "the rest": 21}, "shares_of_the_lowest_empty_state_percent": {"H 1s": 2, "the rest": 98}}, "structure": {"cell": {"a": 8.334, "b": 4.699, "c": 12.398, "beta": 102.48}, "sites": [["Cs", "2e", -0.061, 0.25, 0.324], ["Cs", "2e", 0.2762, 0.25, 0.9841], ["Cs", "2e", 0.4517, 0.25, 0.3288], ["Au", "2e", 0.8518, 0.25, 0.8212], ["H", "2e", 0.625, 0.25, 0.1398], ["Cl", "2e", 0.2626, 0.25, 0.5516]], "relaxed_in": "r²SCAN+rVV10", "starting_structure": "a calculated one from the Alexandria database"}, "ground_state": {"method": "r²SCAN+rVV10", "program": "our DFT code", "energy_above_hull_meV_per_atom": 67, "magnetic_order": "none"}, "notes_on_the_results": {"notes": ["The highest energy at which Cs 5p holds most of the states is −7.82 eV, and the next band begins 4.90 eV above that.", "The rest of the states lies in shells that aren't named, such as most elements' outer s, or in no orbital, as between the atoms. At the conduction-band bottom it is so large that the named shells are a poor description. Most metals' empty p shells aren't projected on, so their neighbours' counts and shares take in part of that weight.", "The remaining notes are on the crystal's structure and ground state.", "The crystal's relaxation moved far from the starting structure."]}, "run_times": {"this_property": ["Our DFT code, r²SCAN+rVV10 single point with density of states (12 atoms, 54 k-points, 420-point k-mesh for the density of states): 73 s on 16 vCPUs (Intel Xeon)."]}}